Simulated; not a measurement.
{"formula": "Ca3Fe5Sn3O16", "space_group": "Pm", "property": "Mössbauer parameters", "of": {"nucleus": "119Sn"}, "method": {"name": "r²SCAN", "program": "dft", "known_error": "In our tests its isomer shifts missed 27 measured ones by 0.12 mm/s on average, and its splittings were typically a quarter off, and too large for tin(II)."}, "notes": ["The parameters are for atoms at rest. Velocities are for the γ ray of 23.87 keV. They are calculated without the U, on the structure and in the magnetic order that r²SCAN+U gave. The splitting has the sign of eQVzz, for the excited level's tabulated quadrupole moment Q of −132 mb (Stone, IAEA, INDC(NDS)-0833, 2021). A site's number counts its element's sites in the structure's order.", "The hyperfine field rests on the calculated magnetic order, leaves out its orbital and dipolar parts, and isn't given as a value. At Sb in Pd₂MnSb it was 15% too large (Phys. Rev. C 13, OSTI 7362589).", "The isomer shift is against CaSnO₃ or SnO₂, from the density at the nucleus by a straight line that is fitted to the measured shifts of 27 sites. How well it ranks similar crystals hasn't been tested.", "Spin–orbit coupling is left out, which can move the gradients at and beside Sn. In our tests it moved some heavy elements' by next to nothing, and Bi's in Bi₂Se₃ by over half.", "The gradients are those of the magnetic state, whose order, uneven filling of the orbitals or slight distortion can give a site a gradient or an asymmetry that the structure's symmetry forbids.", "The remaining notes are on the crystal's structure and ground state.", "r²SCAN+U can choose the wrong magnetic order, or give one to a crystal that really has none."], "caution": "The crystal's structure or ground state is in some doubt; see the notes after the results.", "structure": {"cell": {"a": 9.322, "b": 3.101, "c": 10.839, "beta": 90.24}, "sites": [["Ca", "1a", 0, 0, 0], ["Ca", "1a", 0.4942, 0, 0.1975], ["Ca", "1b", 0.0121, 0.5, 0.4934], ["Fe", "1a", 0.3181, 0, 0.9648], ["Fe", "1a", 0.3255, 0, 0.4462], ["Fe", "1a", 0.8228, 0, 0.2282], ["Fe", "1a", 0.8323, 0, 0.7357], ["Fe", "1b", 0.1669, 0.5, 0.2353], ["Sn", "1b", 0.2042, 0.5, 0.7335], ["Sn", "1b", 0.6625, 0.5, 0.9401], ["Sn", "1b", 0.6783, 0.5, 0.4594], ["O", "1a", 0.0507, 0, 0.6824], ["O", "1a", 0.1278, 0, 0.3653], ["O", "1a", 0.2292, 0, 0.1297], ["O", "1a", 0.3337, 0, 0.7789], ["O", "1a", 0.5411, 0, 0.4853], ["O", "1a", 0.6398, 0, 0.8194], ["O", "1a", 0.7281, 0, 0.0577], ["O", "1a", 0.8325, 0, 0.4187], ["O", "1b", 0.1648, 0.5, 0.9205], ["O", "1b", 0.2613, 0.5, 0.5519], ["O", "1b", 0.3646, 0.5, 0.3216], ["O", "1b", 0.4632, 0.5, 0.019], ["O", "1b", 0.6674, 0.5, 0.27], ["O", "1b", 0.7923, 0.5, 0.6231], ["O", "1b", 0.872, 0.5, 0.8644], ["O", "1b", 0.9641, 0.5, 0.1738]], "relaxed_in": "r²SCAN+U (U = 2.5 eV on Fe)", "starting_structure": "a calculated one from the Materials Project"}, "values": {"sites": {"Sn1": {"isomer_shift_mm_per_s": 0.27, "quadrupole_splitting_mm_per_s": -0.76, "Vzz_1e21_V_per_m2": 9.1, "asymmetry": 0.25, "Vzz_axis": "along a", "contact_hyperfine_field_T": null}, "Sn2": {"isomer_shift_mm_per_s": 0.24, "quadrupole_splitting_mm_per_s": -0.62, "Vzz_1e21_V_per_m2": 7.17, "asymmetry": 0.47, "Vzz_axis": "at 59° to its shortest bond (to O)", "contact_hyperfine_field_T": null}, "Sn3": {"isomer_shift_mm_per_s": 0.25, "quadrupole_splitting_mm_per_s": -0.43, "Vzz_1e21_V_per_m2": 5.06, "asymmetry": 0.35, "Vzz_axis": "at 51° to its shortest bond (to O)", "contact_hyperfine_field_T": null}}, "mean_isomer_shift_mm_per_s": 0.26}, "ground_state": {"method": "r²SCAN+U", "program": "dft", "energy_above_hull_meV_per_atom": 65, "magnetic_order": "antiferromagnetic", "kind_of_order_is_decided_in_this_method": false}, "notes_on_the_results": {"notes": ["At Sn1 the calculation gives a contact hyperfine field of size 3.2 T.", "At Sn2 the calculation gives a contact hyperfine field of size 3.1 T.", "At Sn3 the calculation gives a contact hyperfine field of size 0.4 T.", "By Löwdin's projections, Sn1's valence shell holds 0.84 s and 1.50 p electrons, of which the p orbital along the axis of Vzz holds 0.48 electrons, and the two across it 0.51 each on average; Sn2's valence shell holds 0.83 s and 1.50 p electrons, of which the p orbital along the axis of Vzz holds 0.48 electrons, and the two across it 0.51 each on average; Sn3's valence shell holds 0.83 s and 1.48 p electrons, of which the p orbital along the axis of Vzz holds 0.49 electrons, and the two across it 0.50 each on average. These counts move charge from anions to cations, so they compare only between sites with like neighbours, and to about 0.03 electron. In our tests an imbalance of under 0.2 electron followed the gradient poorly. In a few test crystals an s electron was worth about +3.6 mm/s of shift, and a p electron −0.4.", "The remaining notes are on the crystal's structure and ground state.", "The magnetic order is undecided, since the lowest states are too close to rank with confidence.", "The electrons with a U may settle in several states, and this is the lowest that a search found in this cell.", "The ground state's Fermi level lies about 0.7 eV above a gap of about 1.1 eV, with 2 electrons between them for every 54 atoms.", "The crystal comes out as a metal with its U, which suits insulators: a U favours moments, and an order of charges or orbitals that would open a gap can be missed."]}, "run_times": {"this_property": ["r²SCAN single point, 3 runs (54 atoms, spin-polarised): from 2.0 min (16 k-points) to 13 min (144 k-points) on 16 vCPUs (AMD EPYC), summing to 28 min.", "r²SCAN single point with electric field gradients, 2 runs (54 atoms, spin-polarised): 8.6 min (96 k-points) and 22 min (180 k-points) on 16 vCPUs (AMD EPYC).", "Together these used 16 vCPU-hours."]}}